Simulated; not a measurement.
{"material": "amorphous SiO₂/largely crystalline HfO₂ with an oxide layer of 50% Ba and 50% Y", "family": "dipole layers between amorphous silica and largely crystalline hafnia", "design": {"dopant": "Y", "codopant": "Ba", "share": 50}, "added_cations_1e14_per_cm2": {"Ba": 3.63, "Y": 3.63}, "method": "Learned potentials made this structure. NEP89 quenched the two films, and PET-MAD relaxed them, and then, with every mass set to 25 u, melted the middle of the stack at 5000 K, held it at 3200 K for 4.5 ps, cooled it to 1400 K in 9 ps and then to 100 K, and relaxed it. r²SCAN at 500 eV (PAW, Γ point, dipole correction) then relaxed it for up to 12 steps, towards 0.12 eV/Å. Atoms tagged 0 stayed where the potentials put them, and those tagged 2 moved as one body. The undoped stacks' and crystalline oxides' values were calculated beforehand in the DFT code, with the same PAW files. A threshold shift is the vacuum step of a blank, which is the same stack with a layer of HfO₂, less this stack's.", "check_against_measurements": "This method missed its check: for six elements, differences between mean shifts were 0.32 V off, where 0.25 was allowed and predicting no change gives 0.44. That supports a large change's direction, and not its size. The other quantities are unchecked. No measured shift was compared for Ba. Measured with Y alone, in other stacks: −0.14 V for 0.1 nm of its oxide, and −0.22 V for 0.7 nm (Zheng et al., IEEE Transactions on Electron Devices, 2022).", "limits": "There is no silicon channel, gate metal or fixed charge, and the layer was put at the interface by hand. The potentials have no explicit long-range electrostatics. PET-MAD's energies favour large dipoles more than r²SCAN's do, so it probably exaggerates differences between layers. The slab's free faces can set its gap. The melt's height is fixed by an assumed volume for each oxide, which the added thickness mostly repeats.", "note": "This is one small glass. Its step scatters from glass to glass by 0.6 to 1.2 V, depending on the layer, so only the mean of many is a prediction. A state's shares are as the DFT code divides it among the atoms, and another division would give other shares.", "zero_of_the_shifts": "The blank only adds HfO₂ to HfO₂, which should shift nothing, yet its vacuum step lies 0.26 ± 0.05 V from that of the stack with no layer, for an unknown cause. So the zero of these shifts is unsure by about that much, and those from the blank were mostly more negative than the measured ones.", "threshold_shift_of_all_cells_V": {"mean": -1.091, "standard_error": 0.063, "cells": 128, "mean_from_the_stack_with_no_layer": -0.827}, "r2SCAN": {"vacuum_step_hafnia_less_silica_eV": -1.57, "slab_gap_eV": 3.375, "highest_filled_state_shares": {"O": 0.94, "Si": 0.04, "Hf": 0.0, "Ba": 0.02, "Y": 0.0}, "lowest_empty_state_shares": {"O": 0.4, "Si": 0.0, "Hf": 0.6, "Ba": 0.0, "Y": 0.0}, "threshold_shift_V": 0.686, "largest_force_left_eV_per_angstrom": 0.502, "dopants": {"Ba": {"effective_coordination_number": 5.53, "oxygen_bond_angstrom": 2.721, "share_of_its_oxygens_on_Si": 0.7, "share_of_its_oxygens_on_Hf": 0.25}, "Y": {"effective_coordination_number": 4.22, "oxygen_bond_angstrom": 2.222, "share_of_its_oxygens_on_Si": 0.17, "share_of_its_oxygens_on_Hf": 0.72}}, "Si_O_Si_bridges": 43, "oxygens_on_one_Si": 10, "O_O_bonds": 0}, "structure_from_the_learned_potentials": {"cell_angstrom": [10.5, 10.5, 29.0], "elements": "O Si O O O O Si O O O Si O O Si O O Si Si Si O O Si O O O Si Si O Si O O O Si O O Si Si O O Si O Si O Si O O O O Si Si O O Si O O Si O O Si O O O O O O O Si O O O Si O O O Hf O O O O O Hf O O Hf O O Hf O O O Hf O O O Hf O O O Hf O Hf O O O O O O O O O O O Hf O O Hf Hf Hf O O Hf O O Hf Hf Hf Hf Hf Hf Hf O O O Hf Hf Hf O O O O O O Hf O O O Ba Ba Y O Y Ba O O O Y O O O Y O Ba", "tags": "010010001011001101110100101100110100100110001000000100100001011101101111112212221112112212212112212111222112122222112122222121222111111121111212111111111111111111", "positions_angstrom": [[7.891, 5.193, 6.144], [9.365, 1.916, 10.343], [6.822, 0.282, 7.874], [1.609, 0.13, 7.824], [1.882, 1.667, 10.095], [0.536, 1.276, 5.703], [8.693, 3.921, 6.808], [8.406, 7.182, 7.845], [2.164, 9.347, 10.837], [0.491, 7.145, 7.738], [8.921, 4.683, 9.902], [7.844, 1.832, 9.679], [2.058, 3.404, 5.194], [9.74, 7.282, 8.784], [9.622, 6.111, 9.887], [6.771, 8.9, 9.963], [4.563, 2.6, 8.083], [10.437, 4.796, 15.058], [2.366, 5.623, 11.246], [7.482, 4.786, 10.539], [5.439, 8.671, 7.577], [0.803, 8.335, 11.092], [3.94, 5.146, 5.056], [1.858, 6.798, 5.465], [2.702, 5.523, 9.645], [4.308, 0.776, 5.754], [6.036, 5.393, 10.955], [3.389, 6.051, 12.363], [6.03, 9.64, 8.728], [7.02, 7.79, 5.671], [4.692, 8.975, 11.706], [0.191, 8.904, 12.456], [7.302, 1.797, 8.14], [10.261, 8.485, 9.789], [4.41, 7.724, 5.31], [0.564, 7.515, 6.141], [6.267, 8.477, 11.525], [9.622, 7.086, 5.514], [4.414, 2.258, 5.005], [2.985, 2.658, 10.826], [9.38, 1.182, 11.729], [1.221, 1.483, 8.627], [6.127, 2.892, 8.18], [3.434, 6.524, 5.791], [5.456, 4.245, 11.891], [3.928, 3.719, 7.128], [5.436, 10.142, 5.397], [4.317, 1.161, 7.346], [8.194, 6.815, 6.265], [3.628, 3.622, 5.539], [8.135, 2.38, 6.856], [1.093, 3.728, 14.54], [0.884, 2.815, 6.123], [3.536, 6.479, 7.401], [10.16, 1.364, 9.021], [1.424, 10.497, 6.203], [8.848, 4.271, 8.369], [2.868, 0.084, 5.466], [5.616, 8.594, 5.96], [9.752, 3.494, 10.605], [0.703, 9.109, 5.884], [6.389, 6.855, 11.673], [2.15, 3.951, 11.428], [4.662, 10.255, 9.529], [10.112, 3.799, 6.035], [4.038, 2.814, 9.59], [3.877, 6.364, 8.97], [1.507, 2.741, 7.64], [5.286, 5.758, 9.515], [7.098, 9.267, 12.613], [3.735, 9.168, 10.401], [3.746, 7.872, 9.49], [8.158, 1.206, 17.978], [1.056, 3.942, 19.216], [10.095, 0.603, 22.465], [8.347, 9.986, 22.178], [10.106, 1.293, 20.146], [6.595, 9.664, 23.99], [8.346, 7.263, 21.986], [8.342, 2.013, 21.979], [10.079, 5.161, 18.467], [6.342, 3.179, 19.645], [1.362, 6.454, 18.175], [4.844, 8.517, 23.567], [10.265, 9.277, 15.975], [4.777, 0.705, 18.14], [1.344, 8.519, 23.571], [1.343, 4.74, 22.181], [1.515, 1.203, 18.038], [4.844, 9.987, 22.176], [8.344, 3.264, 23.565], [6.63, 0.708, 20.272], [8.345, 4.738, 22.179], [10.092, 8.653, 20.39], [8.411, 7.706, 19.83], [3.095, 1.972, 23.934], [3.099, 7.223, 23.943], [6.348, 8.521, 19.4], [6.594, 5.852, 22.47], [8.746, 3.842, 19.067], [10.057, 0.002, 17.489], [6.712, 3.934, 16.594], [4.842, 4.739, 22.179], [6.591, 7.224, 23.938], [6.593, 1.972, 23.933], [3.026, 0.771, 20.291], [10.376, 4.294, 16.667], [4.84, 7.264, 21.983], [8.624, 9.239, 18.372], [4.842, 2.013, 21.979], [10.091, 1.97, 23.938], [1.344, 9.988, 22.178], [3.094, 0.603, 22.464], [1.341, 7.266, 21.988], [3.178, 9.294, 16.545], [8.196, 2.119, 19.808], [8.346, 8.516, 23.569], [1.481, 2.598, 16.189], [3.093, 9.665, 23.991], [1.341, 2.015, 21.981], [4.843, 3.264, 23.565], [10.096, 9.663, 23.994], [10.092, 7.221, 23.947], [1.229, 7.686, 19.926], [10.094, 5.854, 22.473], [1.459, 2.142, 19.888], [1.342, 3.266, 23.567], [6.596, 0.601, 22.463], [3.093, 5.854, 22.471], [6.803, 10.103, 18.203], [3.257, 8.574, 19.586], [2.998, 6.132, 20.38], [4.674, 5.926, 18.373], [2.894, 4.91, 18.597], [4.843, 7.232, 19.903], [4.877, 1.902, 19.862], [6.593, 4.412, 23.992], [6.618, 6.19, 20.374], [8.51, 6.449, 18.241], [10.171, 6.164, 20.301], [3.419, 3.248, 19.631], [10.093, 4.411, 23.995], [2.923, 10.094, 18.312], [3.092, 4.412, 23.994], [10.149, 1.548, 16.144], [1.066, 9.153, 18.296], [3.912, 4.19, 13.877], [1.093, 0.813, 12.861], [8.021, 2.749, 15.593], [6.373, 9.748, 16.392], [1.351, 7.911, 16.349], [8.836, 8.003, 13.912], [2.813, 1.505, 15.291], [1.177, 6.761, 11.277], [0.398, 6.358, 15.087], [6.759, 4.936, 18.374], [2.781, 3.992, 16.879], [6.264, 1.748, 14.621], [8.987, 4.436, 14.481], [4.828, 0.527, 15.609], [3.577, 1.879, 12.092], [6.287, 1.546, 11.961]]}, "structure_after_r2SCAN": {"cell_angstrom": [10.5, 10.5, 29.0], "elements": "O Si O O O O Si O O O Si O O Si O O Si Si Si O O Si O O O Si Si O Si O O O Si O O Si Si O O Si O Si O Si O O O O Si Si O O Si O O Si O O Si O O O O O O O Si O O O Si O O O Hf O O O O O Hf O O Hf O O Hf O O O Hf O O O Hf O O O Hf O Hf O O O O O O O O O O O Hf O O Hf Hf Hf O O Hf O O Hf Hf Hf Hf Hf Hf Hf O O O Hf Hf Hf O O O O O O Hf O O O Ba Ba Y O Y Ba O O O Y O O O Y O Ba", "tags": "010010001011001101110100101100110100100110001000000100100001011101101111112212221112112212212112212111222112122222112122222121222111111121111212111111111111111111", "positions_angstrom": [[7.891, 5.193, 6.144], [9.398, 1.888, 10.316], [6.822, 0.282, 7.874], [1.609, 0.13, 7.824], [1.875, 1.638, 10.095], [0.536, 1.276, 5.703], [8.693, 3.921, 6.808], [8.406, 7.182, 7.845], [2.125, 9.346, 10.743], [0.491, 7.145, 7.738], [8.955, 4.661, 9.904], [7.892, 1.857, 9.629], [2.058, 3.404, 5.194], [9.74, 7.282, 8.784], [9.597, 6.12, 9.908], [6.765, 8.976, 10.009], [4.563, 2.6, 8.083], [10.408, 4.308, 14.387], [2.473, 5.573, 11.354], [7.521, 4.744, 10.602], [5.439, 8.671, 7.577], [0.84, 8.241, 11.001], [3.94, 5.146, 5.056], [1.858, 6.798, 5.465], [3.124, 5.491, 9.843], [4.308, 0.776, 5.754], [6.101, 5.511, 10.802], [3.131, 5.99, 12.723], [6.03, 9.64, 8.728], [7.02, 7.79, 5.671], [4.582, 9.01, 11.717], [0.234, 8.642, 12.417], [7.302, 1.797, 8.14], [10.24, 8.489, 9.77], [4.41, 7.724, 5.31], [0.564, 7.515, 6.141], [6.18, 8.551, 11.517], [9.622, 7.086, 5.514], [4.414, 2.258, 5.005], [2.976, 2.625, 10.827], [9.348, 1.101, 11.661], [1.221, 1.483, 8.627], [6.127, 2.892, 8.18], [3.434, 6.524, 5.791], [5.295, 4.474, 11.681], [3.928, 3.719, 7.128], [5.436, 10.142, 5.397], [4.317, 1.161, 7.346], [8.194, 6.815, 6.265], [3.628, 3.622, 5.539], [8.135, 2.38, 6.856], [1.11, 3.264, 13.955], [0.884, 2.815, 6.123], [3.536, 6.479, 7.401], [10.163, 1.342, 8.986], [1.424, 10.497, 6.203], [8.848, 4.271, 8.369], [2.868, 0.084, 5.466], [5.616, 8.594, 5.96], [9.792, 3.464, 10.578], [0.703, 9.109, 5.884], [6.411, 6.938, 11.607], [2.174, 3.93, 11.36], [4.658, 10.273, 9.513], [10.112, 3.799, 6.035], [4.053, 2.76, 9.592], [4.029, 6.405, 8.933], [1.507, 2.741, 7.64], [5.551, 5.935, 9.302], [6.843, 9.293, 12.739], [3.695, 9.207, 10.342], [3.823, 7.897, 9.476], [8.098, 1.03, 17.187], [1.038, 3.732, 18.519], [10.091, 0.472, 21.712], [8.344, 9.856, 21.425], [10.084, 1.086, 19.436], [6.592, 9.534, 23.236], [8.342, 7.132, 21.233], [8.339, 1.882, 21.225], [10.078, 4.949, 17.722], [6.315, 2.942, 18.8], [1.364, 6.208, 17.388], [4.841, 8.386, 22.814], [10.235, 8.829, 15.274], [4.796, 0.404, 17.518], [1.34, 8.388, 22.817], [1.34, 4.61, 21.427], [1.505, 0.921, 17.375], [4.84, 9.857, 21.422], [8.34, 3.133, 22.811], [6.642, 0.533, 19.553], [8.341, 4.607, 21.425], [10.127, 8.486, 19.524], [8.418, 7.508, 19.055], [3.092, 1.841, 23.181], [3.095, 7.092, 23.19], [6.364, 8.349, 18.666], [6.591, 5.721, 21.716], [8.72, 3.665, 18.36], [10.1, -0.395, 16.749], [6.691, 3.946, 15.735], [4.838, 4.609, 21.426], [6.588, 7.093, 23.184], [6.59, 1.841, 23.179], [3.023, 0.596, 19.599], [10.285, 3.873, 16.013], [4.837, 7.134, 21.23], [8.573, 9.03, 17.591], [4.838, 1.883, 21.225], [10.087, 1.84, 23.184], [1.34, 9.858, 21.424], [3.09, 0.472, 21.71], [1.337, 7.136, 21.235], [3.221, 8.852, 15.615], [8.186, 1.915, 19.046], [8.342, 8.386, 22.816], [1.567, 2.244, 15.646], [3.089, 9.534, 23.237], [1.337, 1.885, 21.227], [4.839, 3.133, 22.811], [10.092, 9.532, 23.24], [10.088, 7.09, 23.193], [1.274, 7.516, 19.104], [10.09, 5.723, 21.719], [1.463, 1.911, 19.167], [1.339, 3.136, 22.813], [6.592, 0.47, 21.709], [3.089, 5.724, 21.718], [6.736, 9.918, 17.442], [3.326, 8.411, 18.665], [2.977, 6.01, 19.63], [4.664, 5.714, 17.65], [2.88, 4.713, 17.928], [4.844, 7.078, 19.137], [4.848, 1.667, 19.128], [6.59, 4.282, 23.239], [6.629, 6.024, 19.617], [8.514, 6.25, 17.465], [10.167, 6.001, 19.534], [3.402, 3.043, 18.921], [10.09, 4.281, 23.241], [2.998, 9.857, 17.26], [3.089, 4.282, 23.241], [10.256, 1.118, 15.407], [1.153, 8.878, 17.423], [4.224, 3.995, 13.976], [1.0, 0.592, 12.787], [7.984, 2.433, 15.089], [6.281, 9.377, 15.682], [1.426, 7.504, 15.375], [8.678, 7.532, 13.587], [2.94, 1.045, 14.975], [1.342, 6.716, 11.016], [0.255, 5.897, 14.406], [6.741, 4.749, 17.645], [2.769, 3.779, 16.218], [6.244, 1.529, 14.104], [8.988, 3.901, 13.765], [5.033, -0.177, 14.281], [3.646, 1.832, 12.045], [6.262, 2.077, 11.619]]}, "run_times": ["melt and quench of 2 cells with the learned potential PET-MAD, 64 runs (162 atoms): 2,029 to 4,530 s each on 4 vCPUs (AMD EPYC, Intel Xeon).", "r²SCAN relaxation, 128 runs (162 atoms): 105 to 1,453 s each on 16 vCPUs (AMD EPYC, Intel Xeon).", "HSE06 single point, 4 runs (162 atoms): 361 to 460 s each on 16 vCPUs (AMD EPYC)."]}